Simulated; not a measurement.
{"property": "binding energies and charge levels of a defect pair", "host": "monoclinic ZrO₂", "formula": "ZrO2", "space_group": "P2_1/c", "defect": "Cl on a site of O next to a vacancy of Zr", "symbol": "Cl_O–v_Zr", "method": "The defects' values and the gaps are calculated by DFT, and not measured. The main ones are the hybrid HSE06's, with PBE0's and r²SCAN's beside them where those were obtained. The program is the DFT code, a plane-wave PAW code, at 420 eV, with one mean-value k-point in each supercell. In every functional the cell is held at r²SCAN's lattice, and the host's sites and the distances between them are r²SCAN's. At each charge r²SCAN relaxed many starts in the small cell (sites, bonds made or broken, spins and random moves), and the best of those in the main cell. HSE06 then relaxed the best few at the charges that might be stable, with further starts where a carrier might settle on one atom. PBE0, whose gap is wider, relaxed HSE06's lowest states again. Charged cells have Kumagai and Oba's correction (Phys. Rev. B 89, 195205), by our own code, with the static permittivity. Band edges are the perfect crystal's in the same functional, a hybrid's from a coarse mesh plus r²SCAN's change to a fine one, and they aren't shifted to the measured gap. As a check of the size, r²SCAN's lowest structures were relaxed again in the large cell. There is no spin–orbit coupling, dispersion term or vibrational energy. Each run's spin is collinear and fixed. Open shells with no net spin were tried only on dangling bonds in a covalent crystal, or where some moments had turned over by themselves. Holes on separate anions were mostly tried only with parallel spins, so their net spin is undecided.", "known_error": "Against 60 measured levels of pairs, most of them in Si and none a deep one in an oxide, this method's HSE06 missed by 0.09 eV on average and by at most 0.42, so close levels or spins may be in the wrong order, and 14 of the 60 came out metastable or at or beyond a band's edge. Against 18 measured binding energies HSE06 missed by 0.21 eV on average and by at most 0.74, nearly always binding too strongly. Other functionals' values weren't checked against measurements. Levels in wide-gap oxides and nitrides are probably less sure, since they move with the share of exact exchange. The large cell moved about 95% of r²SCAN's levels and bindings by 0.09 eV or less, though it tends to move a layered host's further. Searching 61 defects again, with three times the random moves, found a lower state in HSE06 for 5 of them, by 0.2 to 0.5 eV, and at 7 of 183 stable charges.", "definitions": "The two parts are nearest neighbours of their kinds of site, and an interstitial lies beside its partner or on an atom beside it. A binding energy is the separate parts' energy less the pair's, so it's positive where they attract. At a fixed charge the parts share it in the cheapest way that their counted states allow, which may leave a hole (h⁺) or an electron (e⁻) to the crystal. At a given Fermi level each has its own stable charge, and electrons come and go at that level. A neutral defect is the lowest of its neutral state and its charged ones with their carriers given to the crystal, at the band's edge or self-trapped. Each charge has the lowest sites, shape and spin that were found for it, so a level may join states on unlike sites. Levels are thermodynamic. Stable charges, structures and unlabelled values are HSE06's. A level at or just beyond an edge is of a localised state, and may lie inside the real gap, above all where HSE06's is too narrow. Another functional's values are for the same charges, from its own valence band, and may lie outside its own gap. They're left out where no such state was obtained in it, or its lowest isn't counted. A state isn't counted if a carrier has over 30% of its weight spread on the far half of the atoms, so shallow, hydrogen-like levels are missing, and such a donor or acceptor shows as charged across the gap. Nor is one in which the host breaks down at an extreme charge, by joining its anions with more holes than the parts bring or by further atoms leaving their sites, though most that have a milder charge's shape do count, as do most pairs with v_O at +2. Such states weren't searched in full. A state's energy is its cell's less the perfect cell's, with its electrons exchanged at the valence band's top and no reservoir for its atoms. Its nearest atoms are in Å from its middle. An atom's moment is the spin in its share of the cell, which can be a neighbour's dangling bond's. A small v is a vacancy.", "notes_with_values_in_HSE06_unless_they_name_another_method": ["Some of these results are doubtful; see the notes after them."], "band_gap_eV": {"HSE06": 5.21, "PBE0": 5.97, "r2SCAN": 4.16}, "binding_energies": {"at_fixed_charge": [{"reaction": "Cl_O(+1) + v_Zr(0) → Cl_O–v_Zr(+1)", "binding_eV": {"HSE06": 2.0, "PBE0": 2.0}}, {"reaction": "Cl_O(+1) + v_Zr(-2) → Cl_O–v_Zr(-1)", "binding_eV": {"HSE06": 3.16, "PBE0": 3.18, "r2SCAN": 3.22, "r2SCAN_in_the_large_cell": 3.26}}, {"reaction": "Cl_O(+1) + v_Zr(-4) → Cl_O–v_Zr(-3)", "binding_eV": {"HSE06": 3.13, "PBE0": 3.15, "r2SCAN": 3.15, "r2SCAN_in_the_large_cell": 3.15}}], "by_fermi_level_in_HSE06": [{"fermi_level": "the host's own trapped hole's", "reaction": "Cl_O(+3) + v_Zr(0) + 2 e⁻ → Cl_O–v_Zr(+1)", "doubt": "Undecided, since in HSE06 it would move by -0.7 eV with the rearranged states that aren't counted.", "binding_eV": {"HSE06": 1.24}}, {"fermi_level": "mid-gap", "reaction": "Cl_O(+1) + v_Zr(-4) → Cl_O–v_Zr(-3)", "binding_eV": {"HSE06": 3.13}}, {"fermi_level": "the conduction band's bottom", "reaction": "Cl_O(-1) + v_Zr(-4) → Cl_O–v_Zr(-3) + 2 e⁻", "binding_eV": {"HSE06": 2.67}}], "between_neutral_defects_in_HSE06": {"binding_eV": {"HSE06": 5.34}, "with_their_carriers_in_the_crystal": []}}, "stable_charges_in_HSE06": [1, -1, -3], "charge_transition_levels": [{"transition": "(+1/-1)", "above_valence_band_eV": {"HSE06": 1.43, "PBE0": 1.81}, "below_conduction_band_in_HSE06_eV": 3.78}, {"transition": "(-1/-3)", "above_valence_band_eV": {"HSE06": 2.01, "PBE0": 2.4, "r2SCAN": 1.25, "r2SCAN_in_the_large_cell": 1.26}, "below_conduction_band_in_HSE06_eV": 3.19}], "levels_of_metastable_charges_between": [{"transition": "(+1/0)", "above_valence_band_eV": {"HSE06": 1.51}, "below_conduction_band_in_HSE06_eV": 3.7}, {"transition": "(0/-1)", "above_valence_band_eV": {"HSE06": 1.35, "r2SCAN": 0.55}, "below_conduction_band_in_HSE06_eV": 3.86}, {"transition": "(-1/-2)", "above_valence_band_eV": {"HSE06": 2.39, "r2SCAN": 1.47}, "below_conduction_band_in_HSE06_eV": 2.82}, {"transition": "(-2/-3)", "above_valence_band_eV": {"HSE06": 1.64, "r2SCAN": 1.04}, "below_conduction_band_in_HSE06_eV": 3.56}], "parts_alone": {"Cl_O": {"stable_charges_in_HSE06": [3, 1, 0, -1], "charge_transition_levels": [{"transition": "(+3/+1)", "above_valence_band_eV": {"HSE06": 0.55, "PBE0": 0.93, "r2SCAN": -0.18, "r2SCAN_in_the_large_cell": -0.17}, "below_conduction_band_in_HSE06_eV": 4.65}, {"transition": "(+1/0)", "above_valence_band_eV": {"HSE06": 4.86, "PBE0": 5.26, "r2SCAN": 4.05, "r2SCAN_in_the_large_cell": 4.04}, "below_conduction_band_in_HSE06_eV": 0.35}, {"transition": "(0/-1)", "above_valence_band_eV": {"HSE06": 5.1, "PBE0": 5.52, "r2SCAN": 4.22, "r2SCAN_in_the_large_cell": 4.22}, "below_conduction_band_in_HSE06_eV": 0.11}], "levels_of_metastable_charges_between": [{"transition": "(+3/+2)", "above_valence_band_eV": {"HSE06": 0.73, "PBE0": 1.1, "r2SCAN": -0.15, "r2SCAN_in_the_large_cell": -0.14}, "below_conduction_band_in_HSE06_eV": 4.48}, {"transition": "(+2/+1)", "above_valence_band_eV": {"HSE06": 0.37, "PBE0": 0.75, "r2SCAN": -0.22, "r2SCAN_in_the_large_cell": -0.21}, "below_conduction_band_in_HSE06_eV": 4.83}]}, "v_Zr": {"stable_charges_in_HSE06": [0, -1, -4], "charge_transition_levels": [{"transition": "(0/-1)", "above_valence_band_eV": {"HSE06": 1.96, "PBE0": 2.34, "r2SCAN": 1.13, "r2SCAN_in_the_large_cell": 1.1}, "below_conduction_band_in_HSE06_eV": 3.24}, {"transition": "(-1/-4)", "above_valence_band_eV": {"HSE06": 2.02, "PBE0": 2.41, "r2SCAN": 1.25, "r2SCAN_in_the_large_cell": 1.24}, "below_conduction_band_in_HSE06_eV": 3.19}], "levels_of_metastable_charges_between": [{"transition": "(-1/-2)", "above_valence_band_eV": {"HSE06": 2.06, "PBE0": 2.45, "r2SCAN": 1.31, "r2SCAN_in_the_large_cell": 1.33}, "below_conduction_band_in_HSE06_eV": 3.15}, {"transition": "(-2/-3)", "above_valence_band_eV": {"HSE06": 2.27, "PBE0": 2.65, "r2SCAN": 1.39, "r2SCAN_in_the_large_cell": 1.36}, "below_conduction_band_in_HSE06_eV": 2.93}, {"transition": "(-3/-4)", "above_valence_band_eV": {"HSE06": 1.73, "PBE0": 2.12, "r2SCAN": 1.05, "r2SCAN_in_the_large_cell": 1.04}, "below_conduction_band_in_HSE06_eV": 3.48}]}}, "states": [{"method": "HSE06", "charge": 1, "stable_for_fermi_levels_eV": [0.0, 1.43], "net_spin_μB": 0, "structure": "One O lies between the sites, with 1 O at 1.44 Å and 2 Zr at 2.11 to 2.28 Å. One Cl lies 0.95 Å from a 7-fold site of Zr, with 1 O at 1.64 Å and 3 Zr at 3.20 to 3.22 Å. A 3-fold site of O is empty, 1.01 Å from the O and 2.19 Å from the Cl. A 3-fold site of O is empty, 3.78 Å from the O and 1.33 Å from the Cl. The two empty sites are 2.80 Å apart. Those two atoms are 3.20 Å apart.", "energy_eV": {"HSE06": 3684.134}, "of_which_Kumagai_Oba_correction_eV": -0.098, "nearest_atoms": ["O 0.21 0.15 -1.96", "Cl 0.00 0.46 1.22", "O 0.30 -0.41 -3.28", "O -1.06 1.59 0.65", "Zr 1.46 -1.53 -1.65", "Zr -1.71 1.25 -1.40", "Zr -2.19 -1.89 1.34", "Zr 0.52 -1.43 3.74", "O -1.23 -2.40 3.14", "O 1.96 -0.42 2.72", "O 2.54 -0.49 -0.20", "O -0.47 2.76 -1.91", "O -2.36 -0.26 -2.67", "O -0.40 -2.49 -1.98", "O -0.81 -3.20 0.63", "O 2.83 -0.29 -2.78", "O -0.76 0.07 4.34", "O 1.65 2.41 2.52", "Zr 1.81 0.88 -4.34", "O 1.51 -2.96 2.39", "O -3.11 -0.29 2.59", "O -2.70 -0.38 -0.06"], "next_state_found": {"method": "HSE06", "higher_by_eV": {"HSE06": 0.67}, "net_spin_μB": 2, "structure": "One O lies between the sites, with 1 O at 1.30 Å and 2 Zr at 2.40 to 2.57 Å. One Cl lies 0.57 Å from a 3-fold site of O, with 2 Zr at 2.54 to 2.66 Å and 9 O at 2.65 to 3.22 Å. A 7-fold site of Zr is empty, 2.19 Å from the O and 1.66 Å from the Cl. A 3-fold site of O is empty, 1.61 Å from the O and 2.39 Å from the Cl. The two empty sites are 2.05 Å apart. Those two atoms are 2.80 Å apart. Its largest moments, in μB, are 0.70 on O, 0.54 on O, 0.41 on O and 0.25 on O."}}, {"method": "HSE06", "charge": 0, "stable_for_fermi_levels_eV": null, "net_spin_μB": 1, "structure": "One O lies between the sites, with 1 O at 1.30 Å and 2 Zr at 2.39 to 2.58 Å. One Cl lies 0.54 Å from a 3-fold site of O, with 2 Zr at 2.52 to 2.61 Å and 8 O at 2.64 to 3.17 Å. A 7-fold site of Zr is empty, 2.20 Å from the O and 1.72 Å from the Cl. A 3-fold site of O is empty, 1.63 Å from the O and 2.38 Å from the Cl. The two empty sites are 2.05 Å apart. Those two atoms are 2.78 Å apart. Its largest moments, in μB, are 0.54 on O and 0.41 on O.", "energy_eV": {"HSE06": 3685.645}, "of_which_Kumagai_Oba_correction_eV": 0}, {"method": "HSE06", "charge": -1, "stable_for_fermi_levels_eV": [1.43, 2.01], "net_spin_μB": 0, "structure": "One Cl lies between the sites, with 1 O at 1.64 Å and 2 Zr at 2.96 to 3.28 Å. A 3-fold site of O is empty, 1.31 Å from the Cl. A 7-fold site of Zr is empty, 1.18 Å from the Cl. The two empty sites are 2.07 Å apart.", "energy_eV": {"HSE06": 3686.994}, "of_which_Kumagai_Oba_correction_eV": 0.249, "nearest_atoms": ["Cl 0.17 0.29 -0.32", "O 0.26 1.91 -0.56", "O 2.80 -1.15 1.10", "Zr 2.07 -2.37 -0.54", "Zr 1.46 0.08 2.33", "O -1.75 -1.25 -1.57", "O -2.68 1.65 1.17", "O -2.15 1.57 -1.77", "O -2.19 -1.30 1.30", "O -0.18 1.08 2.30", "O 0.21 -3.16 -0.61", "O 0.36 -1.58 2.85", "O 1.25 -1.60 -2.35", "O 2.60 1.56 1.03"], "next_state_found": {"method": "HSE06", "higher_by_eV": {"HSE06": 0.08}, "net_spin_μB": 0, "structure": "One Cl lies between the sites, with 1 O at 1.65 Å and 3 Zr at 3.05 to 3.27 Å. A 7-fold site of Zr is empty, 1.05 Å from the Cl. A 3-fold site of O is empty, 1.32 Å from the Cl. The two empty sites are 2.05 Å apart."}}, {"method": "HSE06", "charge": -2, "stable_for_fermi_levels_eV": null, "net_spin_μB": 1, "structure": "One Cl lies 0.64 Å from a 3-fold site of O, with 8 O at 2.53 to 3.26 Å and 2 Zr at 2.58 Å. A 7-fold site of Zr is empty, 1.63 Å from the Cl. Its largest moments, in μB, are 0.81 on O and 0.10 on Cl.", "energy_eV": {"HSE06": 3689.38}, "of_which_Kumagai_Oba_correction_eV": 0.677}, {"method": "HSE06", "charge": -3, "stable_for_fermi_levels_eV": [2.01, 5.21], "net_spin_μB": 0, "structure": "One Cl lies 0.45 Å from a 3-fold site of O, with 2 Zr at 2.49 to 2.56 Å and 9 O at 2.73 to 3.14 Å. A 7-fold site of Zr is empty, 1.66 Å from the Cl.", "energy_eV": {"HSE06": 3691.023}, "of_which_Kumagai_Oba_correction_eV": 1.235, "nearest_atoms": ["Cl -0.48 -0.65 0.19", "O -1.35 1.91 -0.62", "O 1.26 2.25 1.38", "O 2.26 -0.60 -1.34", "Zr -2.55 -2.04 0.21", "O 1.75 2.36 -1.49", "O -0.21 0.08 -2.56", "Zr 0.13 -1.53 2.51", "O 1.79 -0.57 1.70", "O -1.66 -2.60 2.08", "O -3.13 -0.51 -1.19"], "next_state_found": {"method": "HSE06", "higher_by_eV": {"HSE06": 0.07}, "net_spin_μB": 0, "structure": "One Cl lies 0.46 Å from a 3-fold site of O, with 2 Zr at 2.48 to 2.54 Å and 9 O at 2.75 to 3.12 Å. A 7-fold site of Zr is empty, 1.69 Å from the Cl."}}], "search": {"charges_tried": [-5, -4, -3, -2, -1, 0, 1, 2, 3], "r2SCAN_relaxations_in_the_small_cell": 456, "r2SCAN_relaxations_in_the_main_cell": 51, "HSE06_relaxations": 49}, "host_crystal": {"lattice": "relaxed in r²SCAN", "primitive_cell_Å": ["5.1540 0.0000 -0.0098", "0.0000 5.2256 0.0000", "-0.8618 0.0000 5.2606"], "atoms_Å": ["Zr 0.9036 0.2201 1.5249", "Zr 3.3885 5.0055 3.7259", "Zr 3.8195 2.8328 1.0956", "Zr 0.4727 2.3927 4.1552", "O -0.1904 3.8812 2.7459", "O 4.4826 1.3444 2.5049", "O 4.0516 1.2684 5.1352", "O 0.2405 3.9572 0.1156", "O 1.6574 0.8734 3.4432", "O 2.6348 4.3522 1.8076", "O 2.2039 3.4861 4.4379", "O 2.0883 1.7394 0.8129"], "static_permittivity_in_r2SCAN_xx_yy_zz": [22.5, 21.0, 16.8], "supercells": {"small": {"atoms": 72, "nearest_image_Å": 9.6}, "main": {"atoms": 144, "nearest_image_Å": 12.5, "matrix": [[-1, -2, -1], [1, -2, 1], [-2, 1, 1]], "k_point": [0.23, -0.23, 0.208]}, "large": {"atoms": 288, "nearest_image_Å": 16}}}, "notes_on_the_results": {"notes_with_values_in_HSE06_unless_they_name_another_method": ["Cl_O–v_Zr(+1) is metastable: in r²SCAN the same atoms are 0.78 eV lower as another defect, which isn't counted and wasn't itself searched. There: One Cl lies 0.65 Å from a 7-fold site of Zr, with 2 O at 1.58 to 1.61 Å and 1 Zr at 3.01 Å. A 3-fold site of O is empty, 1.67 Å from the Cl.", "Cl_O–v_Zr(+1) has more of the host's atoms off their sites than at -3, so its further carriers may be held by the rearranged host as much as by the defect.", "Cl_O–v_Zr(0) is metastable: in r²SCAN the same atoms are 0.14 eV lower as another defect, which isn't counted and wasn't itself searched. There: One Cl lies 0.81 Å from a 7-fold site of Zr, with 1 O at 1.62 Å and 1 Zr at 2.95 Å. A 3-fold site of O is empty, 1.45 Å from the Cl. Its largest moments, in μB, are 0.52 on O and 0.29 on Cl.", "Cl_O–v_Zr(0) has more of the host's atoms off their sites than at -3, so its further carriers may be held by the rearranged host as much as by the defect.", "In HSE06, for Fermi levels from 0.30 to 0.71 eV, the atoms of Cl_O–v_Zr are lowest at the charge +2, by up to 0.41 eV, with an atom on or near another's site. That is taken as another defect and isn't counted, so the charges that are given as stable there are only metastable. There: One Cl lies 0.77 Å from a 7-fold site of Zr, with 1 O at 1.63 Å and 1 Zr at 3.27 Å. A 3-fold site of O is empty, 1.62 Å from the Cl. Of the host's other atoms, these have drawn together: O–O from 2.80 to 1.44 Å. Its largest moments, in μB, are 0.63 on O and 0.19 on Cl.", "In r²SCAN, at some Fermi levels, the atoms of Cl_O–v_Zr are lower as another defect of charge +3, which isn't counted. There: One Cl lies 0.59 Å from a 7-fold site of Zr, with 3 O at 1.49 to 1.54 Å and 1 Zr at 3.11 Å. A 4-fold site of O is empty, 2.46 Å from the Cl.", "Cl_O–v_Zr(+2) has a state in which atoms of the host have joined or left their sites, which isn't counted, whether the host or a guest holds the further holes. It would lie under the less positive charges for a Fermi level below 0.23 eV.", "Cl_O–v_Zr(+3) has a state in which atoms of the host have joined or left their sites, which isn't counted, whether the host or a guest holds the further holes. It would lie under the less positive charges for a Fermi level below 0.51 eV.", "Cl_O(+3) has a state in which atoms of the host have joined or left their sites, which isn't counted, whether the host or a guest holds the further holes. It would lie under the less positive charges for a Fermi level below 0.82 eV. The state that is given lies 0.54 eV above it.", "Cl_O(+5) has a state in which atoms of the host have joined or left their sites, which isn't counted, whether the host or a guest holds the further holes. It would lie under the less positive charges for a Fermi level below 0.39 eV.", "v_Zr(0) has more of the host's atoms off their sites than at -4, so its further carriers may be held by the rearranged host as much as by the defect.", "v_Zr(-1) has more of the host's atoms off their sites than at -4, so its further carriers may be held by the rearranged host as much as by the defect.", "v_Zr(-2) has more of the host's atoms off their sites than at -4, so its further carriers may be held by the rearranged host as much as by the defect.", "In r²SCAN, at some Fermi levels, the atoms of v_Zr are lower as another defect of charge +1, which isn't counted. There: One O lies 0.83 Å from a 7-fold site of Zr, with 2 O at 1.31 to 1.40 Å. A 3-fold site of O is empty, 1.84 Å from the O. Its largest moments, in μB, are 0.40 on O, 0.39 on O and 0.10 on O.", "v_Zr(+1) has a state in which atoms of the host have joined or left their sites to take the further holes, which isn't counted. It would lie under the less positive charges for a Fermi level below 0.80 eV.", "v_Zr(+2) has a state in which atoms of the host have joined or left their sites to take the further holes, which isn't counted. It would lie under the less positive charges for a Fermi level below 0.60 eV.", "In HSE06 the host traps a hole by itself, 0.17 eV from the band's edge, so a further one that a defect holds no more than 0.05 eV deeper isn't counted."]}, "run_times": ["search of many r²SCAN relaxations, four at a time, in the small cell, 15 runs (71 to 72 atoms): 655 to 3,264 s each on 16 vCPUs (AMD EPYC).", "r²SCAN relaxation, in the main cell, 60 runs: 39 to 710 s each on 8 vCPUs (AMD EPYC, Intel Xeon).", "HSE06 band edges, in the primitive cell (12 atoms): 15 s on 32 vCPUs (AMD EPYC).", "r²SCAN band edges, in the primitive cell, 2 runs (12 atoms): 4 to 33 s each on 32 vCPUs (AMD EPYC).", "HSE06 relaxation, in the main cell, 50 runs: 6 to 29 s each on one H100.", "r²SCAN relaxation, in the large cell, 4 runs: 4 to 7 s each on one H100.", "PBE0 relaxation, in the main cell, 4 runs: 5 to 7 s each on one H100.", "PBE0 band edges, in the primitive cell (12 atoms): 13 s on 32 vCPUs (AMD EPYC)."]}